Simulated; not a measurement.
{"step": "cyclo[C(CHC)CHCHCHCH]* → CHCHCHC(CH)CHC*", "face": "Ru(0001)", "about": "Part of a network of reactions for the thermal atomic layer deposition of Ru on itself. The slab was cut from the crystal at rev-vdW-DF2's lattice (a = 2.711, c = 4.276 Å), and is 6.4 Å thick, with its lowest 50% of atoms held. In rev-vdW-DF2's tests of this slab with Cl, CO and an adatom, a finer k-mesh than the energies' moved an energy of adsorption by up to 0.01 eV (0.5%), a wider cell (where the site was the same) by 0.01 eV (0.6%), and more held layers by 0.07 eV (3.3%), where the percentages are of those energies' mean size.", "method": "Plane-wave PAW DFT in our DFT code. rev-vdW-DF2 made the structures and vibrations, from starts that learned potentials proposed, and r²SCAN+rVV10, optB88-vdW and RPBE are single points on those structures. optB88-vdW is close kin to rev-vdW-DF2, so their agreement shows little, and RPBE has no dispersion, so it binds large fragments too weakly. A star marks what is adsorbed. Each fragment is alone in its cell on a clean face, where a film that grows is crowded and rough. Energies are electronic, with no zero-point energy unless they say so. The slab is Ru64, with its lowest 32 atoms held, in a cell of 1.02 nm² by 22.5 Å, with a dipole correction. Its k-mesh is 2×2 shifted for structures and 3×3 shifted for energies, which are extrapolated from a Gaussian smearing of 0.2 eV. Each energy had a search for lower electronic states. rev-vdW-DF2's also tested for a magnet, and the other methods have spin only where it found one. Wavenumbers are with the slab held still, so by the reduced mass the stretch of a bond to one of its atoms is too low, by up to about half where that atom is much the lighter. Reactants and products are each at their lowest found, and apart, from runs that aren't among those timed here. Atoms count as bonded within 1.22 times the sum of their covalent radii plus 0.1 Å, and hollows of different stacking aren't told apart.", "search": "The learned potential PET-MAD began 18 scans and 40 guesses with the bonds half made, and refined the lowest, which it also tried at 24 other places. Another learned potential climbed from 32 copies of the lowest tops. DFT tried 1 of the lowest paths, and a lower one may exist. Moves between sites and conformers are taken to be faster than the step. One calculator jumped between all these structures, which is the likely cause of any warning on its trajectory's energy.", "known_errors": ["Against 15 barriers of small molecules on Ru, Rh, Ir and NiAl, derived from measurements (three are those of functionals that match molecular beams, one of them RPBE), the mean absolute error was 0.41 eV (46% of the mean size) in rev-vdW-DF2, 0.50 (55%) in r²SCAN+rVV10, 0.35 (39%) in optB88-vdW and 0.16 (18%) in RPBE. On average rev-vdW-DF2 put the 7 from the gas 0.56 eV (77%) too low, the 5 splittings on the surface 0.29 eV (31%) too low and the 3 recombinations 0.28 eV (22%) too high. In rev-vdW-DF2, 29 differences between them of over 0.2 eV (0.87 on average) were 58% off, and 86% had the right sign. So rev-vdW-DF2 missed our pass mark (0.2 eV and 25%, with differences under 50% off and 85% right in sign). RPBE met it. Trends between faces are barely tested. No measured case had a halogen, a precursor or a large ligand, or was on Mo or a silicide.", "A random 162 steps were searched again on PET-MAD alone, about three times as hard and from another seed. In rev-vdW-DF2 its top was over 0.1 eV lower (about 14% of a typical barrier) in 24, and that much higher in 11. Only 10 of the lower ones were converged saddles that lead to the products, and those were at most 0.5 eV lower.", "As a test of the program alone, VASP made r²SCAN+rVV10 single points on the same structures for 1099 steps of smaller fragments without spin. Its barriers differed from our DFT code's by a mean 0.004 eV (0.6% of their mean size), and by at most 0.03."], "outcome": "The top is a saddle that was converged on DFT's forces, with a negative curvature along its mode. DFT relaxations from its two sides gave the structures before and after it. Those could stop at 0.05 eV/Å, so either may be a shelf and no true minimum.", "top_above_the_reactants_eV": {"rev-vdW-DF2": 0.95, "r²SCAN+rVV10": 1.0, "optB88-vdW": 1.01, "RPBE": 1.0, "range": "0.06 eV, 6% of their mean size (0.06 eV without RPBE)"}, "reaction_energy_eV": {"rev-vdW-DF2": 0.29, "r²SCAN+rVV10": 0.22, "optB88-vdW": 0.44, "RPBE": 0.43, "range": "0.22 eV, 64% of their mean size (0.22 eV without RPBE)", "signs": "agree"}, "rates": {"about": "By transition-state theory, at kT/h over the highest in free energy of the top and the two sides, with no tunnelling, diffusion or count of equivalent paths. Where two fragments meet, a constant is per site, and is to be multiplied by both coverages. The adsorbate's atoms vibrate harmonically on a rigid slab, with imaginary modes and those under 50 cm⁻¹ raised to that, which understates the entropy of what is loosely bound.", "°C": [200, 300, 400], "forward": {"rev-vdW-DF2_zero_point_change_to_the_top_eV": -0.08, "rev-vdW-DF2_prefactor_over_the_top_at_300_°C_per_s": "2.7e+12", "log10_rate_constant_per_s": {"rev-vdW-DF2": [3.1, 4.8, 6.0], "r²SCAN+rVV10": [2.5, 4.3, 5.5], "optB88-vdW": [2.5, 4.2, 5.5], "RPBE": [2.5, 4.3, 5.5], "range": [0.6, 0.6, 0.5], "range_without_RPBE": [0.6, 0.6, 0.5]}}, "backward": {"rev-vdW-DF2_zero_point_change_to_the_top_eV": 0.05, "rev-vdW-DF2_prefactor_over_the_top_at_300_°C_per_s": "1.1e+13", "log10_rate_constant_per_s": {"rev-vdW-DF2": [5.6, 6.9, 7.8], "r²SCAN+rVV10": [4.2, 5.7, 6.9], "optB88-vdW": [6.4, 7.6, 8.4], "RPBE": [6.4, 7.6, 8.4], "range": [2.2, 1.9, 1.5], "range_without_RPBE": [2.2, 1.9, 1.5]}}}, "in_rev-vdW-DF2": {"apart": {"cyclo[C(CHC)CHCHCHCH]*": "C to 3 Ru; C to 1 Ru (×5)", "CHCHCHC(CH)CHC*": "C to 3 Ru (×3); C to 1 Ru (×4); H to 1 Ru"}, "along_the_path": {"before": {"eV_against_the_top_on_the_structures_mesh": -0.72, "parting_C5–C7_Å": 1.45, "bonded": "C to 3 Ru; C to 1 Ru (×6)"}, "top": {"eV_against_the_top_on_the_structures_mesh": 0.0, "parting_C5–C7_Å": 1.99, "bonded": "C to 3 Ru; C to 1 Ru (×4); C to 2 Ru (×2)"}, "after": {"eV_against_the_top_on_the_structures_mesh": -0.64, "parting_C5–C7_Å": 2.76, "bonded": "C to 3 Ru (×2); C to 1 Ru (×4); C to 2 Ru"}}, "at_the_top": {"bonds_to_the_slab_Å": {"C1–Ru(s)": [2.0, 2.04, 2.09], "C2–Ru(s)": [2.28], "C4–Ru(s)": [2.25], "C5–Ru(s)": [2.14, 2.2], "C7–Ru(s)": [2.08, 2.36], "C9–Ru(s)": [2.27], "C11–Ru(s)": [2.24]}, "own_bonds_Å": {"C1–C2": 1.43, "C2–C4": 1.49, "C4–C5": 1.49, "C7–C9": 1.44, "C4–C11": 1.43, "C9–C11": 1.47}, "bader_charge_e": -1.1, "bader_charges_e": {"C1": -0.51, "C2": -0.08, "C4": -0.07, "C5": -0.27, "C7": -0.25, "C9": -0.1, "C11": -0.11}, "work_function_eV": {"clean": 5.3, "with_it": 4.42}, "d_band_centre_of_the_bonded_atoms_when_clean_eV": -1.46, "largest_move_of_a_slab_atom_Å": 0.13, "wavenumbers_cm-1": "428i 151 184 228 319 366 391 433 478 492 512 541 589 613 685 744 767 779 813 859 865 954 1047 1069 1113 1135 1159 1221 1292 1317 1382 2978 2986 3032 3033 3073", "structure_Å": "C1 0.00 0.00 1.30; C2 -0.53 -1.04 2.11; H3 -1.28 -0.91 2.90; C4 0.28 -2.29 2.04; C5 1.74 -2.15 1.77; H6 2.37 -1.70 2.56; C7 2.19 -4.09 1.83; H8 3.07 -4.38 2.43; C9 0.91 -4.62 2.20; H10 0.84 -5.47 2.88; C11 -0.18 -3.63 2.20; H12 -1.16 -3.87 2.60; Ru(s) -1.46 -0.82 0.04; Ru(s) 1.40 -0.81 0.06; Ru(s) -0.08 1.61 0.12; Ru(s) -0.16 -3.16 0.01; Ru(s) 2.63 -3.09 0.06; Ru(s) 1.31 -5.45 0.13"}}, "run_times": ["a search for a fragment's poses with the learned potential PET-MAD (76 atoms): 251 s on 16 vCPUs (AMD EPYC).", "a search for a step's saddles with the learned potential PET-MAD (76 atoms): 345 s on 16 vCPUs (AMD EPYC).", "rev-vdW-DF2 search for a saddle and its ends in our DFT code, with the learned potential PET-MAD choosing the steps (76 atoms): 312 s on 16 vCPUs (AMD EPYC).", "rev-vdW-DF2 relaxation of a slab in our DFT code (64 atoms): 29 s on 16 vCPUs (AMD EPYC).", "rev-vdW-DF2 single point on a slab in our DFT code, with a search for lower electronic states, 3 runs (64 to 76 atoms): 16 to 314 s each on 16 vCPUs (AMD EPYC).", "r²SCAN+rVV10 single point on a slab in our DFT code, with a search for lower electronic states, 2 runs (64 to 76 atoms): 124 to 130 s each on 16 vCPUs (AMD EPYC).", "optB88-vdW single point on a slab in our DFT code, with a search for lower electronic states, 2 runs (64 to 76 atoms): 32 to 51 s each on 16 vCPUs (AMD EPYC).", "RPBE single point on a slab in our DFT code, with a search for lower electronic states, 2 runs (64 to 76 atoms): 24 to 41 s each on 16 vCPUs (AMD EPYC, Intel Xeon).", "searches for saddles and their ends with a learned potential, and not DFT (76 atoms): 18 s on one shared H100.", "rev-vdW-DF2 force constants of an adsorbate by finite differences in our DFT code, 2 runs (76 atoms): 391 to 393 s each on 16 vCPUs (AMD EPYC)."]}